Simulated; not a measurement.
{"formula": "ScZr4Cu", "space_group": "P4/mmm", "property": "magnetic ground state among collinear orders", "method": {"name": "r²SCAN", "program": "dft", "known_error": "On metals with no moment on V to Ni or in an f shell in our tests, it told rightly whether a magnet has a net moment or is an antiferromagnet in 4 of 7, gave moments to 7 of 18 that have no magnetic order, and made weak magnets' moments several times too large. Its competing phases and elements may have used any of our builds. Put on one zero, their energies agreed within 0.13 meV per atom in nine of ten, but about one magnetic run in fifty ended in another state."}, "notes": ["The moments are spins alone, and a site's is that within a sphere whose radius is about 0.4 of its atom's shortest bond.", "A label such as Zr2 counts that element's sites, in the structure's order."], "caution": "Some of these results are doubtful; see the notes after them.", "values": {"magnetic_order": "antiferromagnetic", "kind_of_order_is_decided_in_this_method": false, "net_moment_μB_per_formula_unit": 0.0, "site_moments_μB": {"Sc": [0.33, -0.33], "Zr2": [0.18, -0.18]}, "list_of_orders": [{"order": "parallel spins (0.1 μB on Zr)", "energy_meV_per_magnetic_atom": 0}, {"order": "the ground state's order (spins opposed in none of the Sc–Sc pairs at 3.20 Å and all of the Zr2–Zr2 pairs at 7.84 Å)", "energy_meV_per_magnetic_atom": 0.7}, {"order": "spins opposed in half of the Sc–Sc pairs at 3.20 Å (0.2 μB on Sc and no moment on Zr)", "energy_meV_per_magnetic_atom": 4.3}]}, "structure": {"cell": {"a": 3.209, "c": 12.583}, "sites": [["Sc", "1a", 0, 0, 0], ["Zr", "2g", 0, 0, 0.364], ["Zr", "2h", 0.5, 0.5, 0.1901], ["Cu", "1d", 0.5, 0.5, 0.5]], "relaxed_in": "r²SCAN", "starting_structure": "a calculated one from the Alexandria database"}, "ground_state": {"method": "r²SCAN", "program": "dft", "energy_above_hull_meV_per_atom": 67}, "notes_on_the_results": {"notes": ["By their coarse meshes of k-points, the list's energies can be several meV off.", "The magnetic order is undecided, since the lowest states are too close to rank with confidence. One of them has a net moment of 1.0 μB per formula unit, and the values are for another. Spins are parallel out to 7.21 Å, and opposed in all of the Zr2–Zr2 pairs at 7.80 Å and in none at 8.00 Å. The spins form (001) layers 2.4 to 7.8 Å apart, three up and three down. DFT often gives a metal weak moments that the real one lacks, so this one's may not be real.", "This is the lowest state found from eight collinear starts. The list's distances and energies, per magnetic atom, are from rougher runs with fewer k-points, on the structure relaxed from parallel spins. With the two compared states relaxed and with the full k-points, this state lies 1.4 meV per magnetic atom below parallel spins. The list leaves out the state without moments, which lies at +4.9. The atoms that count as magnetic here are all of the Sc and half of the Zr."]}}